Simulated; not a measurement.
{"property": "hyperfine couplings of a paramagnetic defect, as ESR and ENDOR would see them", "host": "quartz-type GeO₂", "formula": "GeO2", "defect": "Hf on a site of Ge next to a vacancy of Ge", "symbol": "Hf_Ge–v_Ge", "charge": -1, "spin_S": "1/2", "method": "Every coupling is calculated by DFT, and not measured, in the plane-wave PAW program VASP 6.6.1 (a patched build), with the tensors as in Szász, Hornos, Marsman and Gali (Phys. Rev. B 88, 075202). Each is under its method's name: the screened hybrid HSE06; DD-PBE0, an unscreened hybrid with a share of 1/ε∞ = 0.339 of exact exchange (with ε∞ from r²SCAN in our DFT code); the meta-GGA r²SCAN; or the GGA PBEsol. With less exact exchange a trapped carrier tends to spread further. The cell has 126 sites, on r²SCAN's lattice from our DFT code, with the Γ point alone, a cutoff of 400 eV and the PAW files Ge_d_GW, Hf_sv and O. The starting structure and the spin came from an earlier search over sites, shapes and spins, in r²SCAN and HSE06 in our DFT code. HSE06 relaxed it at that spin, aiming at forces under 0.05 eV/Å. Each method was then made self-consistent at that one structure and spin, from HSE06's orbitals. The contact term includes VASP's perturbative term for the core's polarisation at O, which VASP finds with a GGA's potential in every method. It leaves out the frozen core's polarisation at Ge and Hf. No quadrupole coupling is given for Hf, as the field gradient there depends too much on the PAW file or on spin–orbit coupling. The calculation is scalar-relativistic, with no spin–orbit coupling, and so has no g shift and no orbital term. It has no vibrations either. Nuclear spins, moments and abundances are from EasySpin's table, after Stone (IAEA INDC(NDS)-0658 and 0650).", "lab_check": "For nuclei other than transition-metal guests' own, the method passed its check against 73 measured couplings of 45 centres: HSE06's median error in a coupling's size was 7%, with 65 within 30%. DD-PBE0's was 7%, r²SCAN's 10% and PBEsol's 19%. HSE06's median error in 16 measured quadrupole couplings' sizes was 8%, and 58 of 71 centres had the point group of their source's model. Signs weren't checked, and many of the measured values were read from abstracts or from others' tables. Another 8 measured centres have no finished calculation.", "known_error": "In tests in HSE06 on a few centres, the largest coupling of the atom with the most spin changed by up to 7% in a cell twice as large (5 centres, in SiC, AlN, Si₃N₄ and HfO₂), by up to 3% with a higher cutoff and finer grids (9 centres), and by under 1% when relaxed further (10). In the first two of those tests, weaker couplings changed by up to 11% and 6%. All of those were at the Γ point. For five more centres in smaller cells of InGaZnO₄, In₂O₃ and ZnO, three of them at a mean-value point, the higher cutoff and finer grids changed none by over 4%. In narrower gaps the spin reaches further, and the errors are larger: for Se⁺ in Si, in PBEsol, 512 sites on a mesh changed the nearest Si's coupling by about 20%, and a weaker one by over a factor of two. Each PAW file was tested on a few small radicals or free ions, against all-electron X2C in PySCF in the same functional, with the coupling's operator by our own code. Each isotope below has VASP's error in a for the worst test with s-like spin, and for the worst with pure p or d spin, whose a comes from polarisation alone, where there was such a test. Those errors are percentages of the all-electron HSE06 value, and a positive one lies on the side away from zero. With p or d spin, much of r²SCAN's and PBEsol's difference from HSE06 in a is this error in the core's treatment, so b and the atoms' spins compare the functionals more fairly. The field gradients weren't tested in that way. Quadrupole couplings of B, Zn, Ga, Ge and In may be somewhat off. Searching 61 defects again, with three times the random moves, found a lower state at 7 of their 183 stable charges (4%).", "definitions": "Couplings are for H = S·A·I, with the state's whole spin S, and include the sign of the isotope's magnetic moment. The isotropic part a is the contact term. The axial part b is half of the dipolar principal value of largest size, so an axial tensor has a + 2b along its axis and a − b across it. At g = 2, 28.0 MHz splits a line by 1 mT. Vzz is the electric field gradient's principal value of largest size, and η is |Vxx − Vyy|/|Vzz|. In the methods other than HSE06, b and Vzz are from the principal values whose axes lie nearest to HSE06's. An atom's spin is the net spin, in electrons, of all the space that is nearer to it than to any other atom, so a vacancy's is shared among its neighbours. The parts by angular momentum are those within its PAW sphere, which misses much of a diffuse orbital and can take in some of a neighbour's. Places are in Å from the defect's middle. They and the axes are in the Cartesian frame of the primitive cell below. A small v is a vacancy.", "structure_in_HSE06": {"in_words": "One O lies between the sites, with 1 Ge at 1.70 Å and 1 Hf at 2.02 Å. One O lies between the sites, with 1 O at 1.31 Å and 1 Hf at 2.57 Å. One O lies between the sites, with 1 Ge at 1.70 Å and 1 Hf at 2.10 Å. One Hf lies between the sites, with 6 O at 1.97 to 2.57 Å. A 4-fold site of Ge is empty, 1.43 Å from the O, 3.58 Å from the O and 3.25 Å from the O. A 2-fold site of O is empty, 1.26 Å from the O, 4.62 Å from the O and 4.16 Å from the O. A 2-fold site of O is empty, 1.63 Å from the O, 1.94 Å from the O and 2.02 Å from the O. A 4-fold site of Ge is empty, 3.27 Å from the O, 1.59 Å from the O and 1.28 Å from the O. A 2-fold site of O is empty, 3.99 Å from the O, 2.83 Å from the O and 1.01 Å from the O. A host's atom between the sites, with an empty site beside it, has sometimes just swung aside, with its bonds whole.", "atoms_as_element_x_y_z_spin": ["O 1.69 -0.06 -0.28 0.00", "O -1.07 1.73 0.69 0.66", "O -0.99 -0.76 1.00 0.02", "Hf -0.24 -0.15 -0.87 0.00", "O -2.38 1.66 0.78 0.31", "O 0.37 1.06 -2.44 0.00", "Ge -0.46 -2.01 2.02 0.00", "Ge 3.17 0.27 0.48 0.00", "O 0.03 -1.77 -1.96 0.00", "O -2.19 -0.15 -1.38 0.00", "O 4.70 0.39 -0.35 0.00"]}, "spin_on_all_atoms_by_element": {"HSE06": {"Ge": 0.0, "Hf": 0.0, "O": 1.0}, "DD-PBE0": {"Ge": 0.0, "Hf": 0.0, "O": 1.0}, "r²SCAN": {"Ge": 0.0, "Hf": 0.0, "O": 1.01}, "PBEsol": {"Ge": 0.0, "Hf": 0.0, "O": 1.0}}, "isotopes": {"¹⁷O": {"I": "5/2", "γ/2π_MHz/T": -5.774, "Q_barn": -0.0256, "natural_abundance_percent": 0.038, "tests_on_radicals": {"with s-like spin": {"all_electron_a_in_HSE06_MHz": -275, "VASP's_error_percent": {"HSE06": 3, "r²SCAN": 15, "PBEsol": 6}}, "with pure p spin": {"all_electron_a_in_HSE06_MHz": -58.8, "VASP's_error_percent": {"HSE06": 5, "r²SCAN": 69, "PBEsol": 19}}, "VASP's_error_in_b_in_HSE06_percent": 2}}, "¹⁷⁷Hf": {"I": "7/2", "γ/2π_MHz/T": 1.728, "Q_barn": 3.37, "natural_abundance_percent": 18.6, "tests_on_radicals": {"with pure d spin": "none", "with s-like spin": {"all_electron_a_in_HSE06_MHz": 511, "VASP's_error_percent": {"HSE06": 10, "r²SCAN": 10, "PBEsol": 12}}, "VASP's_error_in_b_in_HSE06_percent": -7}}, "⁷³Ge": {"I": "9/2", "γ/2π_MHz/T": -1.49, "Q_barn": -0.19, "natural_abundance_percent": 7.73, "tests_on_radicals": {"with s-like spin": {"all_electron_a_in_HSE06_MHz": -209, "VASP's_error_percent": {"HSE06": -3, "r²SCAN": -4, "PBEsol": 0}}, "with pure p spin": {"all_electron_a_in_HSE06_MHz": -60.2, "VASP's_error_percent": {"HSE06": -12, "r²SCAN": -18, "PBEsol": 1}}, "VASP's_error_in_b_in_HSE06_percent": -1}}}, "about_the_shells": "No symmetry was imposed on the runs. The approximate point group has those of the crystal's operations that keep the nearby atoms within 0.07 Å (0.2 Å in a flexible network, if its bonds match), and the main spins and their couplings within 15%, in HSE06 or on a mesh if one was run. Spins and tensors are averaged over it, since the supercell and its k-point often have less symmetry than the defect. Where they split like nuclei by more than that, the group found is too low. A shell is the nuclei of one element that lie about as far from the defect's middle and whose principal values match within about 5% of the largest, by symmetry or by chance. Its values are their mean, and its place, neighbours and axis are those of one of them. Only the defect's own atoms, those with the most spin and the most strongly coupled are given, and none that lies nearly as close to the defect's image in the next cell. The values are for one frozen structure, whose spin can be gathered on fewer atoms than ESR finds. A real centre that hops or tunnels between like distortions shows their average, and one on another of the host's sites may differ.", "approximate_point_group": "C1", "shells": [{"nucleus": "¹⁷O", "count": 1, "role": "the defect's own and the one with the most spin in HSE06", "place_Å": "-1.07 1.73 0.69", "neighbours": "1 O at 1.31 Å and 1 Hf at 2.57 Å", "spin_on_each_atom": {"HSE06": 0.658, "DD-PBE0": 0.678, "r²SCAN": 0.636, "PBEsol": 0.595}, "spin_in_its_sphere_in_HSE06": {"s": 0.011, "p": 0.554}, "isotropic_a_MHz": {"HSE06": -52.0, "DD-PBE0": -62.4, "r²SCAN": -86.5, "PBEsol": -23.0}, "core's_part_of_a_in_HSE06_MHz": 95.5, "axial_b_MHz": {"HSE06": -114, "DD-PBE0": -118, "r²SCAN": -112, "PBEsol": -101}, "principal_values_in_HSE06_MHz": [-280, 63.8, 60.5], "axis_of_b_in_HSE06": "-0.08 0.88 -0.47", "quadrupole_coupling_eQVzz/h_MHz": {"HSE06": 17.7, "DD-PBE0": 18.1, "r²SCAN": 17.3, "PBEsol": 16.1}, "η_in_HSE06": 0.67}, {"nucleus": "¹⁷O", "count": 1, "role": "the defect's own", "place_Å": "-0.99 -0.76 1.00", "from_the_nearest_atom_with_the_most_spin_Å": 2.51, "neighbours": "1 Ge at 1.70 Å and 1 Hf at 2.10 Å", "spin_on_each_atom": {"HSE06": 0.024, "DD-PBE0": 0.021, "r²SCAN": 0.035, "PBEsol": 0.049}, "spin_in_its_sphere_in_HSE06": {"s": 0.001, "p": 0.021}, "isotropic_a_MHz": {"HSE06": -8.87, "DD-PBE0": -8.66, "r²SCAN": -12.2, "PBEsol": -10.0}, "core's_part_of_a_in_HSE06_MHz": 3.33, "axial_b_MHz": {"HSE06": -4.33, "DD-PBE0": -3.83, "r²SCAN": -5.9, "PBEsol": -7.36}, "principal_values_in_HSE06_MHz": [-17.5, -4.87, -4.21], "axis_of_b_in_HSE06": "0.32 0.93 0.19", "quadrupole_coupling_eQVzz/h_MHz": {"HSE06": -6.91, "DD-PBE0": -6.96, "r²SCAN": -6.62, "PBEsol": -6.52}, "η_in_HSE06": 0.05}, {"nucleus": "¹⁷⁷Hf", "count": 1, "role": "the defect's own", "place_Å": "-0.24 -0.15 -0.87", "from_the_nearest_atom_with_the_most_spin_Å": 2.57, "neighbours": "6 O at 1.97 to 2.57 Å", "spin_on_each_atom": {"HSE06": -0.003, "DD-PBE0": -0.004, "r²SCAN": -0.004, "PBEsol": -0.004}, "spin_in_its_sphere_in_HSE06": {"d": -0.002}, "isotropic_a_MHz": {"HSE06": -4.85, "DD-PBE0": -5.04, "r²SCAN": -5.48, "PBEsol": -5.12}, "axial_b_MHz": {"HSE06": -0.22, "DD-PBE0": -0.25, "r²SCAN": -0.32, "PBEsol": -0.24}, "principal_values_in_HSE06_MHz": [-5.29, -4.71, -4.54], "axis_of_b_in_HSE06": "0.05 0.93 0.37"}, {"nucleus": "¹⁷O", "count": 1, "role": "the defect's own", "place_Å": "1.69 -0.06 -0.28", "from_the_nearest_atom_with_the_most_spin_Å": 3.42, "neighbours": "1 Ge at 1.70 Å and 1 Hf at 2.02 Å", "spin_on_each_atom": {"HSE06": 0.0, "DD-PBE0": 0.0, "r²SCAN": 0.0, "PBEsol": 0.0}, "isotropic_a_MHz": {"HSE06": 0.03, "DD-PBE0": 0.03, "r²SCAN": 0.07, "PBEsol": 0.03}, "core's_part_of_a_in_HSE06_MHz": 0.0, "axial_b_MHz": {"HSE06": -0.21, "DD-PBE0": -0.21, "r²SCAN": -0.19, "PBEsol": -0.18}, "principal_values_in_HSE06_MHz": [-0.39, 0.28, 0.2], "axis_of_b_in_HSE06": "0.82 -0.52 -0.24", "quadrupole_coupling_eQVzz/h_MHz": {"HSE06": -6.55, "DD-PBE0": -6.58, "r²SCAN": -6.27, "PBEsol": -6.25}, "η_in_HSE06": 0.23}, {"nucleus": "¹⁷O", "count": 1, "place_Å": "-2.38 1.66 0.78", "from_the_nearest_atom_with_the_most_spin_Å": 1.31, "neighbours": "1 O at 1.31 Å and 1 Ge at 1.85 Å", "spin_on_each_atom": {"HSE06": 0.308, "DD-PBE0": 0.296, "r²SCAN": 0.315, "PBEsol": 0.328}, "spin_in_its_sphere_in_HSE06": {"s": 0.005, "p": 0.251}, "isotropic_a_MHz": {"HSE06": -30.4, "DD-PBE0": -36.2, "r²SCAN": -42.5, "PBEsol": -11.2}, "core's_part_of_a_in_HSE06_MHz": 45.8, "axial_b_MHz": {"HSE06": -56.7, "DD-PBE0": -55.6, "r²SCAN": -56.6, "PBEsol": -56.3}, "principal_values_in_HSE06_MHz": [-144, 29.7, 22.9], "axis_of_b_in_HSE06": "-0.07 0.90 -0.42", "quadrupole_coupling_eQVzz/h_MHz": {"HSE06": -13.0, "DD-PBE0": -13.3, "r²SCAN": -12.9, "PBEsol": -12.0}, "η_in_HSE06": 0.19}, {"nucleus": "⁷³Ge", "count": 1, "place_Å": "-3.18 2.24 2.34", "from_the_nearest_atom_with_the_most_spin_Å": 2.73, "neighbours": "4 O at 1.73 to 1.85 Å", "spin_on_each_atom": {"HSE06": -0.002, "DD-PBE0": -0.002, "r²SCAN": -0.003, "PBEsol": -0.001}, "spin_in_its_sphere_in_HSE06": {"s": -0.003, "p": -0.004, "d": 0.002}, "isotropic_a_MHz": {"HSE06": 9.38, "DD-PBE0": 9.02, "r²SCAN": 13.2, "PBEsol": 12.2}, "axial_b_MHz": {"HSE06": 0.25, "DD-PBE0": 0.27, "r²SCAN": 0.33, "PBEsol": 0.24}, "principal_values_in_HSE06_MHz": [9.89, 9.3, 8.96], "axis_of_b_in_HSE06": "-0.44 0.07 0.90", "quadrupole_coupling_eQVzz/h_MHz": {"HSE06": -30.6, "DD-PBE0": -31.9, "r²SCAN": -28.2, "PBEsol": -26.2}, "η_in_HSE06": 0.37}, {"nucleus": "⁷³Ge", "count": 1, "place_Å": "-0.46 -2.01 2.02", "from_the_nearest_atom_with_the_most_spin_Å": 4.01, "neighbours": "4 O at 1.70 to 1.78 Å", "spin_on_each_atom": {"HSE06": 0.001, "DD-PBE0": 0.001, "r²SCAN": 0.002, "PBEsol": 0.002}, "spin_in_its_sphere_in_HSE06": {"p": 0.001, "d": 0.001}, "isotropic_a_MHz": {"HSE06": -0.65, "DD-PBE0": -0.52, "r²SCAN": -0.72, "PBEsol": -1.04}, "axial_b_MHz": {"HSE06": -0.15, "DD-PBE0": -0.14, "r²SCAN": -0.2, "PBEsol": -0.23}, "principal_values_in_HSE06_MHz": [-0.96, -0.51, -0.48], "axis_of_b_in_HSE06": "0.65 -0.40 0.65", "quadrupole_coupling_eQVzz/h_MHz": {"HSE06": 43.5, "DD-PBE0": 44.9, "r²SCAN": 40.6, "PBEsol": 38.8}, "η_in_HSE06": 0.52}], "agreement_between_methods": {"about": "Each is against HSE06. The overlap is 1 − Σ|s − s′|/Σ(|s| + |s′|) over all atoms, and is 1 where their spins are the same. The counts and the mean are over the shells above that have a principal value of 5 MHz or more in HSE06, and the mean is of the changes' sizes, in the principal value whose axis lies nearest to that of HSE06's largest.", "DD-PBE0": {"overlap_of_the_atoms'_spins": 0.98, "shells_with_the_same_sign_of_a": "5 of 5", "same_strongest_shell": true, "mean_change_in_the_largest_principal_value_percent": 5}, "r²SCAN": {"overlap_of_the_atoms'_spins": 0.98, "shells_with_the_same_sign_of_a": "5 of 5", "same_strongest_shell": true, "mean_change_in_the_largest_principal_value_percent": 22}, "PBEsol": {"overlap_of_the_atoms'_spins": 0.94, "shells_with_the_same_sign_of_a": "5 of 5", "same_strongest_shell": true, "mean_change_in_the_largest_principal_value_percent": 22}}, "host_crystal": {"space_group": "P3_121", "primitive_cell_Å": ["4.9873 0.0000 0.0000", "-2.4936 4.3191 0.0000", "0.0000 0.0000 5.6746"], "supercell_matrix": [[0, 1, -2], [2, -1, 0], [-3, -2, 0]], "nearest_image_Å": 12.4}, "run_times": ["a rough start in PBEsol or PBEsol+U, an HSE06 relaxation, and the couplings in HSE06 and then in the three other methods, in VASP (125 atoms): 8,625 s on 16 vCPUs (AMD EPYC)."]}